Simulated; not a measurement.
{"formula": "KUH2Cl8", "space_group": "P-1", "property": "refractive index and optical absorption", "method": {"name": "r²SCAN+rVV10 by independent particles, moved to HSE06's gap, without excitons, local fields, phonons or spin–orbit coupling", "program": "dft", "known_error": "We have no test on magnets, and in our tests on 54 other crystals with direct gaps over 1.2 eV, it missed the refractive index measured below the gap by 3% on average."}, "notes": ["Spin–orbit coupling, which is left out, splits a partly filled f shell, and may change the gap and this spectrum markedly.", "The onsets share the error of HSE06's gap. We have no test on such magnets, and in our tests on four magnetic dioxides of actinides HSE06 missed the measured gap by 0.3 eV on average.", "Coordinates of k are in the reciprocal axes of the conventional cell.", "The remaining notes are on the crystal's structure and ground state.", "A partly filled 5f shell has several states in r²SCAN, and a calculation can end in one that is up to 0.1 eV per atom above the lowest, with another gap and another ranking of the magnetic orders. In our tests against measurement, r²SCAN bound uranium's fluorides and chlorides too strongly, by 0.06 to 0.24 eV per atom, and most at its highest valences.", "The ground state's moments on uranium are the spins alone, without the orbital moments that spin–orbit coupling brings. The real moments on uranium, and their order, may be quite different, or they may vanish.", "r²SCAN puts the filled 5f levels of uranium too high and the empty ones too low, so the real gap may be much wider than r²SCAN's, as it was by 1.5 to 2 eV in our tests of three dioxides.", "With spin–orbit coupling a gap in r²SCAN+rVV10 is usually too narrow, so it needn't be nearer the real one than the gap without.", "r²SCAN+rVV10 can choose the wrong magnetic order, or give one to a crystal that really has none."], "caution": "The crystal's structure or ground state is in some doubt; see the notes after the results.", "structure": {"cell": {"a": 6.331, "b": 7.645, "c": 7.197, "alpha": 73.13, "beta": 87.34, "gamma": 82.45}, "sites": [["K", "1a", 0, 0, 0], ["U", "1g", 0, 0.5, 0.5], ["H", "2i", 0.328, 0.3179, 0.1169], ["Cl", "2i", 0.205, 0.1813, 0.587], ["Cl", "2i", 0.1774, 0.5821, 0.1616], ["Cl", "2i", 0.2859, 0.6221, 0.6348], ["Cl", "2i", 0.4013, 0.1534, 0.1079]], "relaxed_in": "r²SCAN+rVV10", "starting_structure": "a calculated one from the Alexandria database"}, "values": {"refractive_index_at_long_wavelengths": 1.67, "electronic_permittivity": 2.79, "refractive_index_at_589_nm": 1.7, "refractive_index_at_589_nm_by_polarisation": {"at 38° from c": 1.66, "at 27° from a": 1.7, "at 12° from b": 1.73}, "birefringence_at_long_wavelengths": 0.066, "birefringence_at_589_nm": 0.07, "abbe_number": 33, "onset_of_direct_absorption_at_1_per_μm_eV": 4.88, "onset_above_band_gap_eV": 1.14, "onset_of_direct_absorption_at_10_per_μm_eV": 5.12, "direct_absorption_at_589_nm_per_μm": 0, "efficiency_of_an_ideal_solar_cell_0.5_μm_thick_by_direct_absorption_percent": 0.0}, "ground_state": {"method": "r²SCAN+rVV10", "program": "dft", "energy_above_hull_meV_per_atom": 19, "magnetic_order": "ferromagnetic", "kind_of_order_is_decided_in_this_method": false}, "notes_on_the_results": {"notes": ["Every transition is moved up by 2.14 eV, which makes the least direct gap 3.77 eV, as in HSE06. The band gap in HSE06 is 3.75 eV, and without phonons nothing is absorbed between the two.", "The transition across r²SCAN+rVV10's least direct gap, at the zone-boundary point k = (0, 0, 0.5), is forbidden or nearly so: its Kane energy 2|p|²/m is under 0.01 eV. No transition at that point up to 3.0 eV higher has a mean Kane energy of 1 eV.", "Direct absorption that is under 1 per μm, but can still matter in a thick piece, begins at the least direct gap of 3.77 eV.", "Some polarisation reaches 1 per μm at 4.84 eV, and at 5.05 eV all of them do, a spread of 0.21 eV. The first polarisation lies at 22° from a and the last at 25° from b, 85° apart.", "Up to 11 eV, the mean ε₂, smoothed by 0.1 eV, has 5 peaks, of which the lowest in energy and the most prominent are 2.5 at 5.3 eV, 2.8 at 7.3 eV, 1.5 at 8.1 eV and 2.9 at 9.3 eV.", "The shift exceeds the gap that it corrects, so the strength of the absorption near the edge is uncertain. Where that absorption is strong, the index is uncertain too, even at long wavelengths. In a magnet one shift for all transitions is crude, and those within an ion's own shell, which colour many such crystals, are missing. Local fields would lower the index and the absorption most for light polarised perpendicular to its chains. With uranium, spin–orbit coupling could lower the edge by anything from almost nothing to about 1.2 eV, and no value from this spectrum is corrected for that. If p, d or f levels of uranium form a band edge, spin–orbit coupling mixes them, which can brighten a weak or forbidden transition, though not one that parity forbids, and can shrink the spread between polarisations. r²SCAN+rVV10 misplaces the f levels of uranium, so the transitions from or to them are unreliable.", "The remaining notes are on the crystal's structure and ground state.", "The magnetic order is undecided, since the lowest states are too close to rank with confidence.", "The gap depends on the order: in r²SCAN+rVV10 and on the same k-points, another state, with opposed spins and no net moment, has a gap that is 0.05 eV wider."]}, "run_times": {"this_property": ["HSE06 single point with band energies, 2 runs (12 atoms, 24 k-points, bands at 4 k-points, spin-polarised): 2.2 to 3.2 min each on 16 vCPUs.", "PBEsol+U single point, 2 runs (12 atoms, 8 k-points, spin-polarised): 15 s to 1.7 min each on 4 vCPUs (Intel Xeon).", "PBEsol+U search for the lowest filling of the orbitals (12 atoms, 8 k-points, spin-polarised, light settings): 2.8 min on 4 vCPUs (Intel Xeon).", "r²SCAN+rVV10 single point with independent-particle optics, 2 runs (12 atoms, 144 k-points, spin-polarised): 1.8 min (1 k-point for the optics, 35 empty bands) and 6.3 min (72 empty bands, k·p interpolation between the k-points) on 16 vCPUs.", "Together these used 3.9 vCPU-hours."]}}